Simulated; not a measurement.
{"formula": "Bi12SiO20", "space_group": "I23", "property": "point defect", "of": {"defect": "P on Si's site"}, "method": {"name": "HSE06 supercell at one k-point, with the atoms held where r²SCAN left them after a search in PBEsol, and corrected for its size", "program": "VASP 6.6.1, with our DFT code for the band gap and the permittivities, and pydefect 0.10.1 for the correction", "known_error": "Twenty donors' levels were 0.13 eV from measured ones on average, but the eight deeper than 0.1 eV were 0.3 off and the worst 1.2."}, "notes": ["Charges from +1 to −1 were calculated, in a supercell of 66 atoms whose images lie 10.1 Å apart. There, at one mean-value k-point, away from Γ, VASP relaxed nine defect structures with PBEsol, and then, with r²SCAN, the best at each charge that the defect held. A relaxation stops, often at its first step in the second functional, once it is predicted to gain under 4 meV more in the first or 8 meV in the second, and that gain is counted. One that runs out of steps may have up to 50 meV left. The size correction (after Kumagai and Oba) uses a static permittivity of 42.", "Only the nearest neighbours are listed, so longer bonds may be left out.", "A shallow level's depth isn't the hybrid's own, since the model takes its mass and permittivity from the study in r²SCAN. In such a compound of Bi, HSE06's gap may be too wide as well as too narrow, and the levels' depths err with it.", "The remaining notes are on the crystal's structure and ground state.", "With spin–orbit coupling a gap in r²SCAN is usually too narrow, so it needn't be nearer the real one than the gap without."], "caution": "Some of these results are doubtful; see the notes after them.", "structure": {"cell": {"a": 10.147}, "sites": [["Bi", "24f", 0.0162, 0.1759, 0.3178], ["Si", "2a", 0, 0, 0], ["O", "8c", 0.1972, 0.1972, 0.1972], ["O", "8c", 0.4061, 0.4061, 0.4061], ["O", "24f", 0.0136, 0.3667, 0.7503]], "relaxed_in": "r²SCAN", "starting_structure": "a measured one from the Crystallography Open Database"}, "values": {"host_band_gap_eV": 3.61, "stable_charges": [1, 0], "transition_levels": [{"charges": "+1/0", "above_valence_band_eV": 3.61, "below_conduction_band_eV": 0.0, "kind": "shallow donor"}]}, "ground_state": {"method": "r²SCAN", "program": "our DFT code", "energy_above_hull_meV_per_atom": 0, "magnetic_order": "none"}, "notes_on_the_results": {"notes": ["VASP then ran HSE06 on two of the defect's structures and on the perfect cell, with the atoms held. Those are the states that were stable in r²SCAN or might become so, and the hybrid hasn't tested any other charge. The valence-band top is the perfect cell's highest level, moved by r²SCAN's step from its k-point to the true top, and the gap of 3.6 eV is HSE06's by our DFT code. These values leave out spin–orbit coupling, which narrows the ground state's gap by 0.35 eV.", "As the Fermi level rises through the gap, the defect's charge goes from +1 to 0. (+1/0) is shallow: no deeper state of its electron was found, and a hydrogen-like model with a calculated band mass of 1.2 free-electron masses binds it by under 0.01 eV. No negative state was found to be stable in the gap.", "Counting from the valence-band top, the study from r²SCAN's energies, in the same gap, has (+1/0) shallow, under 0.01 eV from the conduction-band bottom by a hydrogen-like model.", "At a charge of +1, it has 4 O at 1.55 Å, where Si had 4 O at 1.65 Å.", "In HSE06 some of the charge is in a band at a charge of 0, so that state is left out.", "These further numbers aren't settled. A state at a charge of 0 isn't counted, since some of the charge is in a band. If it is counted, then by HSE06's own states, at +1 and 0, (+1/0) lies 0.08 eV inside the conduction band. The energy of so spread an electron depends on the cell. At its one k-point, the perfect crystal's lowest empty level lies 0.23 eV above the conduction-band bottom, and the electron gains up to 0.13 eV by exchange with itself.", "The remaining notes are on the crystal's structure and ground state.", "The ground state's band edges weren't searched for again with spin–orbit coupling, so its gap with that may be too wide.", "Without spin–orbit coupling, a wide gap in r²SCAN of an oxide of Bi is typically within about 10% of the measured edge of absorption."]}, "run_times": {"this_property": ["Our DFT code, r²SCAN single point (33 atoms, 5×5×5 k-mesh): 23 s on 16 vCPUs (AMD EPYC).", "Our DFT code, HSE06 single point with band energies (33 atoms, 3×3×3 k-mesh, bands at 2 k-points): 2.2 min on 16 vCPUs (AMD EPYC).", "Our DFT code, r²SCAN single point with band energies (33 atoms, 32 k-points, bands at 4 k-points): 27 s on 4 vCPUs (AMD EPYC).", "Our DFT code, r²SCAN DFPT Γ-point phonons, permittivity and Born charges with their ground state (33 atoms, 3×3×3 k-mesh, further k-points of its own for the field's response): 2.7 min on 16 vCPUs (AMD EPYC).", "pydefect, finite-size charge corrections, 9 runs: 2 to 3 s each on 4 vCPUs, summing to 24 s.", "Its runs, timed or not, include those on the perfect crystal, and the semilocal search for the defect's structures."]}}